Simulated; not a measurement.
{"film": "amorphous In–Ga–Zn oxide (In:Ga:Zn = 1:4:1)", "defect": "none", "method": "Plane-wave PAW DFT in VASP 6.6.1, with the potentials In_d, Ga_d_GW, Zn, O and H, at 450 eV, in a periodic amorphous cell of about 72 metal atoms, made self-consistent at the one k-point (¼, ¼, ¼). Each run begins with a rough one in PBEsol, which in a charged cell gives a BRMIX warning, as it starts from neutral atoms. Every run is a single point at a structure that r²SCAN relaxed in our DFT code, in a cell that a learned potential had quenched. The O K edge is the absorption of X-rays by one O's 1s electron, in the dipole approximation, as the mean of three polarisations. The cell is made self-consistent, without spin, with a whole 1s electron or half of one taken from that O and from the cell, in the meta-GGA r²SCAN or LAK. With that density held, the empty levels are found at four special k-points. A line's energy is its level, plus the cost in total energy of the whole hole in the same functional, plus one constant for each method, which puts crystalline ZnO's highest peak at 537.6 eV, the median of seven published spectra, which span 1.1 eV. Lines are Gaussians, 1 eV wide at half height, and there are no vibrations or excitations of a second electron. Everything is for 528 to 548 eV. The edge is where the cross-section first reaches 0.25 Mb, the mean energy is weighted by it, and a peak is a maximum that stands out by 3% of the highest. An initial-state shift is the depth of r²SCAN's 1s level with no hole, less the mean in the perfect cell. The O were drawn at random. In, Ga and Zn count as bonded to O within 2.65, 2.35 and 2.5 Å, and to H within 2.45, 2.2 and 2.25, and H to O within 1.3.", "film's_making": "The film is modelled by 8 cubic, periodic and stoichiometric cells of 174 atoms, with no surface and no hydrogen of their own. A learned potential cooled each from a melt, at 10 K/ps from 1,900 to 700 K, at no pressure. r²SCAN relaxed the cells to zero pressure, though a cube keeps a shear stress of about 1 GPa, and aged them: it put a vacancy (neutral, and +2) or a proton at each O, or a hydride beside each metal atom, relaxed, undid that and relaxed again, and kept any form that was over 0.04 eV lower with no O–O or metal–metal bond. A wider search can still find lower ones. A sputtered or ALD film isn't made so, and its structure may differ.", "known_errors": "At three sites in r²SCAN with a whole hole, a 3×3×3 mesh in place of the four k-points changed the cross-section by 1% on average, and moved the edge and peaks by at most 0.1 eV, though a faint peak can come or go. No larger cell was tried, and no second code has repeated a spectrum.", "lab_check": "Six measured peaks of crystalline β-Ga₂O₃, In₂O₃ and Mg(OH)₂ were compared with our nearest ones. On the scale that we had fixed beforehand, from the highest peaks of ZnO and MgO, r²SCAN's with a whole hole were 1.0 eV off on average, or 30% of the peaks' spacing, which misses our bar of 15%. That matched different peaks of MgO, so after seeing the spectra we set the scale here on ZnO alone. On it the miss is 0.5 eV (15%) with a whole hole in either functional, which is no fresh test. Half a hole does as well on the oxides, but gives no separate first peak in the hydroxide. The heights weren't checked, and we found no measured spectrum of a film like these or of a defect.", "series": "O K edges: perfect cells of amorphous In–Ga–Zn oxide (In:Ga:Zn = 1:4:1)", "cell": {"name": "cell 1", "atoms": "In12 Ga48 Zn12 O102", "side_Å": 12.91, "film's_density_g/cm³": 5.53}, "atoms": [{"O": "atom 134", "neighbours_(and_how_many_O_each_metal_has)": "Ga at 1.89 Å (4 O), Ga at 1.90 Å (5 O), In at 2.18 Å (6 O)", "initial-state_shift_in_r²SCAN_eV": 0.14, "cross-section_in_Mb_at_every_0.5_eV_from_528_eV": {"r²SCAN, whole hole": "0.00 0.00 0.00 0.00 0.00 0.00 0.00 0.02 0.07 0.15 0.30 0.56 0.94 1.29 1.31 1.08 0.88 0.74 0.75 0.82 0.81 0.80 0.85 0.84 0.80 0.72 0.61 0.52 0.46 0.42 0.35 0.30 0.28 0.28 0.28 0.27 0.27 0.27 0.26 0.25 0.26"}, "peaks_in_eV_(and_Mb)": {"r²SCAN, whole hole": "534.7 (1.35), 539.1 (0.86)", "r²SCAN, half a hole": "535.1 (1.17), 537.4 (0.96), 539.6 (1.15)", "LAK, whole hole": "534.8 (1.33), 537.6 (0.81), 539.0 (0.81)"}, "edge_eV": {"r²SCAN, whole hole": 532.88, "r²SCAN, half a hole": 532.84, "LAK, whole hole": 532.88}, "mean_energy_eV": {"r²SCAN, whole hole": 538.55, "r²SCAN, half a hole": 539.0, "LAK, whole hole": 538.56}}, {"O": "atom 133", "neighbours_(and_how_many_O_each_metal_has)": "Ga at 1.81 Å (4 O), Ga at 1.85 Å (4 O), Zn at 1.99 Å (5 O)", "initial-state_shift_in_r²SCAN_eV": 0.39, "cross-section_in_Mb_at_every_0.5_eV_from_528_eV": {"r²SCAN, whole hole": "0.00 0.00 0.00 0.00 0.00 0.00 0.00 0.02 0.08 0.18 0.36 0.57 0.86 1.02 1.00 0.95 0.99 1.10 1.12 1.04 0.93 0.78 0.69 0.59 0.49 0.41 0.39 0.42 0.47 0.52 0.49 0.42 0.37 0.32 0.29 0.28 0.27 0.27 0.26 0.26 0.27"}, "peaks_in_eV_(and_Mb)": {"r²SCAN, whole hole": "534.6 (1.02), 536.8 (1.13), 542.6 (0.52)", "r²SCAN, half a hole": "537.6 (1.25), 542.3 (0.70)", "LAK, whole hole": "534.6 (1.02), 536.6 (1.10), 542.6 (0.51)"}, "edge_eV": {"r²SCAN, whole hole": 532.72, "r²SCAN, half a hole": 532.79, "LAK, whole hole": 532.7}, "mean_energy_eV": {"r²SCAN, whole hole": 538.6, "r²SCAN, half a hole": 539.09, "LAK, whole hole": 538.57}}, {"O": "atom 126", "neighbours_(and_how_many_O_each_metal_has)": "Ga at 1.83 Å (5 O), Ga at 1.86 Å (4 O), Zn at 2.06 Å (5 O)", "initial-state_shift_in_r²SCAN_eV": -0.3, "cross-section_in_Mb_at_every_0.5_eV_from_528_eV": {"r²SCAN, whole hole": "0.00 0.00 0.00 0.00 0.00 0.00 0.01 0.04 0.12 0.27 0.46 0.72 0.95 1.06 0.99 0.86 0.81 0.82 0.84 0.80 0.76 0.73 0.68 0.78 0.84 0.69 0.56 0.50 0.47 0.43 0.39 0.40 0.39 0.36 0.34 0.32 0.31 0.29 0.28 0.28 0.30"}, "peaks_in_eV_(and_Mb)": {"r²SCAN, whole hole": "534.5 (1.06), 539.9 (0.85)", "r²SCAN, half a hole": "535.0 (0.96), 536.9 (0.97), 539.9 (1.06)", "LAK, whole hole": "534.4 (1.03), 539.9 (0.81)"}, "edge_eV": {"r²SCAN, whole hole": 532.45, "r²SCAN, half a hole": 532.57, "LAK, whole hole": 532.41}, "mean_energy_eV": {"r²SCAN, whole hole": 538.72, "r²SCAN, half a hole": 539.18, "LAK, whole hole": 538.69}}, {"O": "atom 82", "neighbours_(and_how_many_O_each_metal_has)": "Ga at 1.83 Å (4 O), Ga at 1.83 Å (4 O), Zn at 1.90 Å (4 O)", "initial-state_shift_in_r²SCAN_eV": 0.23, "cross-section_in_Mb_at_every_0.5_eV_from_528_eV": {"r²SCAN, whole hole": "0.00 0.00 0.00 0.00 0.00 0.00 0.00 0.01 0.04 0.10 0.19 0.35 0.59 0.91 1.34 1.52 1.29 1.07 0.98 1.02 1.01 0.80 0.60 0.57 0.59 0.52 0.39 0.31 0.29 0.27 0.25 0.29 0.35 0.35 0.34 0.36 0.35 0.33 0.34 0.36 0.36"}, "peaks_in_eV_(and_Mb)": {"r²SCAN, whole hole": "535.4 (1.53), 537.7 (1.04)", "r²SCAN, half a hole": "535.7 (1.44), 537.7 (1.44), 543.8 (0.44)", "LAK, whole hole": "535.3 (1.53), 537.7 (1.01), 545.6 (0.37)"}, "edge_eV": {"r²SCAN, whole hole": 533.22, "r²SCAN, half a hole": 533.45, "LAK, whole hole": 533.23}, "mean_energy_eV": {"r²SCAN, whole hole": 538.7, "r²SCAN, half a hole": 539.19, "LAK, whole hole": 538.67}}, {"O": "atom 143", "neighbours_(and_how_many_O_each_metal_has)": "Ga at 1.86 Å (4 O), In at 2.06 Å (5 O), In at 2.15 Å (5 O)", "initial-state_shift_in_r²SCAN_eV": 0.12, "cross-section_in_Mb_at_every_0.5_eV_from_528_eV": {"r²SCAN, whole hole": "0.00 0.00 0.00 0.00 0.00 0.00 0.03 0.11 0.25 0.55 0.90 1.09 1.00 0.87 0.75 0.68 0.78 0.86 0.79 0.71 0.70 0.66 0.63 0.57 0.47 0.41 0.39 0.37 0.33 0.30 0.29 0.31 0.34 0.38 0.41 0.41 0.45 0.46 0.47 0.47 0.45"}, "peaks_in_eV_(and_Mb)": {"r²SCAN, whole hole": "533.5 (1.09), 536.5 (0.86)", "r²SCAN, half a hole": "533.7 (1.05), 536.4 (1.03), 547.0 (0.54)", "LAK, whole hole": "533.5 (1.07), 536.5 (0.82), 547.2 (0.48)"}, "edge_eV": {"r²SCAN, whole hole": 532.0, "r²SCAN, half a hole": 531.92, "LAK, whole hole": 531.98}, "mean_energy_eV": {"r²SCAN, whole hole": 538.62, "r²SCAN, half a hole": 538.83, "LAK, whole hole": 538.6}}, {"O": "atom 165", "neighbours_(and_how_many_O_each_metal_has)": "Ga at 1.94 Å (4 O), Ga at 1.95 Å (4 O), Ga at 2.06 Å (5 O), Zn at 2.31 Å (5 O)", "initial-state_shift_in_r²SCAN_eV": 1.32, "cross-section_in_Mb_at_every_0.5_eV_from_528_eV": {"r²SCAN, whole hole": "0.00 0.00 0.00 0.00 0.00 0.00 0.00 0.00 0.01 0.05 0.25 0.84 1.49 1.53 1.40 1.24 0.99 0.84 0.77 0.74 0.71 0.62 0.59 0.57 0.53 0.49 0.47 0.47 0.46 0.46 0.47 0.42 0.38 0.37 0.35 0.31 0.29 0.29 0.27 0.23 0.20"}, "peaks_in_eV_(and_Mb)": {"r²SCAN, whole hole": "534.2 (1.57)", "r²SCAN, half a hole": "534.7 (1.45)", "LAK, whole hole": "534.0 (1.48)"}, "edge_eV": {"r²SCAN, whole hole": 533.0, "r²SCAN, half a hole": 532.98, "LAK, whole hole": 532.87}, "mean_energy_eV": {"r²SCAN, whole hole": 538.38, "r²SCAN, half a hole": 538.77, "LAK, whole hole": 538.34}}, {"O": "atom 100", "neighbours_(and_how_many_O_each_metal_has)": "Ga at 1.89 Å (4 O), Ga at 1.93 Å (4 O), Ga at 1.93 Å (4 O)", "initial-state_shift_in_r²SCAN_eV": 0.94, "cross-section_in_Mb_at_every_0.5_eV_from_528_eV": {"r²SCAN, whole hole": "0.00 0.00 0.00 0.00 0.00 0.00 0.00 0.00 0.01 0.06 0.24 0.57 0.89 1.23 1.36 1.26 1.20 1.15 1.01 0.99 0.98 0.82 0.64 0.50 0.43 0.43 0.43 0.40 0.38 0.36 0.34 0.30 0.27 0.26 0.26 0.24 0.23 0.25 0.27 0.29 0.32"}, "peaks_in_eV_(and_Mb)": {"r²SCAN, whole hole": "534.9 (1.36)", "r²SCAN, half a hole": "536.2 (1.48), 537.8 (1.38)", "LAK, whole hole": "534.9 (1.38)"}, "edge_eV": {"r²SCAN, whole hole": 533.01, "r²SCAN, half a hole": 533.03, "LAK, whole hole": 532.96}, "mean_energy_eV": {"r²SCAN, whole hole": 538.31, "r²SCAN, half a hole": 538.81, "LAK, whole hole": 538.26}}, {"O": "atom 160", "neighbours_(and_how_many_O_each_metal_has)": "Ga at 1.83 Å (4 O), Ga at 1.92 Å (5 O), Ga at 1.98 Å (5 O)", "initial-state_shift_in_r²SCAN_eV": -0.34, "cross-section_in_Mb_at_every_0.5_eV_from_528_eV": {"r²SCAN, whole hole": "0.00 0.00 0.00 0.00 0.00 0.01 0.03 0.08 0.15 0.26 0.41 0.61 0.78 0.89 0.96 0.93 0.91 0.90 0.78 0.73 0.84 0.88 0.83 0.72 0.57 0.49 0.51 0.56 0.58 0.56 0.50 0.45 0.41 0.40 0.42 0.45 0.46 0.42 0.35 0.30 0.28"}, "peaks_in_eV_(and_Mb)": {"r²SCAN, whole hole": "535.1 (0.96), 538.4 (0.89), 542.0 (0.58), 545.9 (0.46)", "r²SCAN, half a hole": "536.2 (1.00), 539.0 (1.07), 542.1 (0.77), 545.8 (0.57)", "LAK, whole hole": "535.0 (0.95), 538.3 (0.85), 542.2 (0.55), 545.8 (0.46)"}, "edge_eV": {"r²SCAN, whole hole": 532.46, "r²SCAN, half a hole": 532.47, "LAK, whole hole": 532.45}, "mean_energy_eV": {"r²SCAN, whole hole": 539.07, "r²SCAN, half a hole": 539.51, "LAK, whole hole": 539.06}}], "mean_spectrum_of_those_atoms": {"cross-section_in_Mb_at_every_0.5_eV_from_528_eV": {"r²SCAN, whole hole": "0.00 0.00 0.00 0.00 0.00 0.00 0.01 0.04 0.09 0.20 0.39 0.66 0.94 1.10 1.14 1.07 0.98 0.94 0.88 0.86 0.84 0.76 0.69 0.64 0.59 0.52 0.47 0.44 0.43 0.42 0.38 0.36 0.35 0.34 0.34 0.33 0.33 0.32 0.31 0.30 0.30", "r²SCAN, half a hole": "0.00 0.00 0.00 0.00 0.00 0.01 0.02 0.05 0.11 0.20 0.34 0.53 0.72 0.88 0.99 1.07 1.11 1.09 1.05 1.09 1.06 0.99 0.94 0.89 0.81 0.72 0.64 0.60 0.58 0.55 0.50 0.46 0.44 0.42 0.40 0.39 0.39 0.37 0.36 0.35 0.35", "LAK, whole hole": "0.00 0.00 0.00 0.00 0.00 0.00 0.01 0.04 0.10 0.21 0.41 0.69 0.93 1.08 1.13 1.05 0.96 0.90 0.84 0.83 0.80 0.73 0.65 0.61 0.56 0.50 0.46 0.43 0.42 0.40 0.38 0.36 0.35 0.33 0.33 0.32 0.32 0.32 0.31 0.30 0.30"}, "peaks_in_eV_(and_Mb)": {"r²SCAN, whole hole": "534.9 (1.14)", "r²SCAN, half a hole": "536.1 (1.11), 537.6 (1.09)", "LAK, whole hole": "534.9 (1.13)"}, "edge_eV": {"r²SCAN, whole hole": 532.66, "r²SCAN, half a hole": 532.69, "LAK, whole hole": 532.63}, "mean_energy_eV": {"r²SCAN, whole hole": 538.62, "r²SCAN, half a hole": 539.05, "LAK, whole hole": 538.59}}, "run_times": ["r²SCAN ground state, with core levels and field gradients, in VASP (174 atoms): 453 s on 16 vCPUs (AMD EPYC).", "r²SCAN single point with a core hole, and its absorption at that density, in VASP, 8 runs (174 atoms): 2,114 to 3,239 s each on 16 vCPUs (AMD EPYC, Intel Xeon).", "r²SCAN single point with half a core hole, and its absorption at that density, in VASP, 8 runs (174 atoms): 1,770 to 3,375 s each on 16 vCPUs (AMD EPYC, Intel Xeon).", "LAK single point with a core hole, and its absorption at that density, in VASP, 8 runs (174 atoms): 1,688 to 3,585 s each on 16 vCPUs (AMD EPYC, Intel Xeon).", "LAK ground state, with core levels and field gradients, in VASP (174 atoms): 513 s on 16 vCPUs (AMD EPYC)."]}